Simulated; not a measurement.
{"formula": "ZnBeSi2N4", "space_group": "I-4", "property": "orbital make-up of the electronic states", "method": {"name": "r²SCAN, with Löwdin's projections of the states", "program": "our DFT code", "known_error": "In our tests on 61 crystals, our DFT code and VASP agreed within 0.05 eV on a centre and 1 point on a share nine times in ten, but another choice of orbitals often changes a share by 10 to 60% of itself, and typically moves a centre by 0.1 eV, or by 0.3 for an early metal's d and 0.7 for a metal's p."}, "notes": ["Our DFT code projects the states on free atoms' orbitals, made orthogonal by Löwdin's method, and our own script averages over energy, so counts and shares are approximate.", "A shell's centre is the mean energy of the middle 80% of its filled states, over all its element's atoms, and its marks are the means around their 10% and 90% points. Its count includes its share of the bonds, so a formally empty shell has one too.", "What a shell has below the lowest energy that is counted, as in the 2s bands of N, O and F, is left out, so its count can be short.", "In our tests against measurement (in arXiv:1505.05245 and arXiv:2007.11150), r²SCAN put the d states of Zn and Cd 1.6 to 3.2 eV too high.", "Energies are from the valence-band top, and states are counted down to −12 eV, or −17 for Zn 3d. A shell may have gaps between its marks, so its centre is a mean and needn't be a level. Weight in a distant band can pull a mark far out, and the centre too.", "The shares of the highest filled and the lowest empty state are means over any states that are degenerate with them. Those within 0.3 eV can differ, since a flatter band nearby can outweigh that state.", "The remaining notes are on the crystal's structure and ground state.", "The gap in r²SCAN is typically 20 to 30% too narrow, by our tests."], "caution": "Some of these results are doubtful; see the notes after them.", "values": {"filled_shells": {"Zn 3d": {"electrons_per_atom": 9.9, "centre_eV": -4.93, "lower_mark_eV": -6.1, "upper_mark_eV": -2.7}, "Si 3p": {"electrons_per_atom": 1.1, "centre_eV": -4.55, "lower_mark_eV": -7.0, "upper_mark_eV": -1.9}, "N 2p": {"electrons_per_atom": 4.5, "centre_eV": -3.14, "lower_mark_eV": -6.7, "upper_mark_eV": -0.4}}, "shares_within_0.3_eV_of_the_valence_band_top_percent": {"N 2p": 85, "Zn 3d": 9, "Si 3p": 1, "the rest": 6}, "shares_within_0.3_eV_of_the_conduction_band_bottom_percent": {"Si 3p": 36, "N 2p": 4, "Zn 3d": 2, "the rest": 58}, "shares_of_the_highest_filled_state_percent": {"N 2p": 87, "Zn 3d": 9, "the rest": 4}, "shares_of_the_lowest_empty_state_percent": {"Si 3p": 36, "N 2p": 3, "Zn 3d": 2, "the rest": 59}}, "structure": {"cell": {"a": 4.24, "c": 8.256}, "sites": [["Zn", "2a", 0, 0, 0], ["Be", "2c", 0, 0.5, 0.25], ["Si", "2b", 0, 0, 0.5], ["Si", "2d", 0, 0.5, 0.75], ["N", "8g", 0.219, 0.2311, 0.6336]], "relaxed_in": "r²SCAN", "starting_structure": "a calculated one from the Open Quantum Materials Database"}, "ground_state": {"method": "r²SCAN", "program": "our DFT code", "energy_above_hull_meV_per_atom": 51, "magnetic_order": "none"}, "notes_on_the_results": {"notes": ["The rest of the states lies in shells that aren't named, such as most elements' outer s, or in no orbital, as between the atoms. At the conduction-band bottom it is so large that the named shells are a poor description. Most metals' empty p shells aren't projected on, so their neighbours' counts and shares take in part of that weight."]}, "run_times": {"this_property": ["Our DFT code, r²SCAN single point with density of states (8 atoms, 7×7×7 k-mesh, 15×15×15 k-mesh for the density of states): 10 s on 16 vCPUs (Intel Xeon)."]}}